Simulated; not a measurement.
{"formula": "Ni3PtSi4", "space_group": "P2_1/m", "property": "core-level shift in X-ray photoemission", "of": {"line": "Ni 2p", "reference": "NiAl, in space group 221"}, "method": {"name": "r²SCAN without spin–orbit coupling, with a core electron lifted to the Fermi level on one atom in a supercell of 64 atoms, and the valence electrons relaxed (ΔSCF). Our own script subtracts the reference crystal's result", "program": "VASP 6.6.1", "known_error": "In our tests on 43 lines of metals it missed the measured shifts by 0.3 eV on average, and Pd's and Pt's in intermetallics were about 0.6 too high."}, "notes": ["The sites of Ni are numbered as the structure lists them, and a value without a site is the mean over its atoms.", "A positive shift is a higher binding energy than the reference's. The initial-state part is from the level's depth in the ground state, and the screening part is positive where the hole is screened less well than in the reference. Satellites, vibrations and surfaces are left out.", "The level's depth is from the crystal's own cell, and the screening part from two runs of the supercell with the same settings, with the hole and without. There the hole's atom is a species of its own, and the others may have softer PAW files.", "The reference was calculated at its measured structure."], "structure": {"cell": {"a": 5.217, "b": 3.423, "c": 11.401, "beta": 90.28}, "sites": [["Ni", "2e", 0.0028, 0.25, 0.3506], ["Ni", "2e", 0.5063, 0.25, 0.9011], ["Ni", "2e", 0.5065, 0.25, 0.4096], ["Pt", "2e", 0.0048, 0.25, 0.8423], ["Si", "2e", 0.1781, 0.25, 0.5401], ["Si", "2e", 0.2009, 0.25, 0.0415], ["Si", "2e", 0.6632, 0.25, 0.219], ["Si", "2e", 0.676, 0.25, 0.6957]], "relaxed_in": "r²SCAN", "starting_structure": "an ordered model of a disordered alloy, made by putting other elements into a structure from the Materials Project or the Crystallography Open Database and relaxing it with the learned potential PET-OMat"}, "values": {"binding_energy_from_the_fermi_level_eV": 853.51, "binding_energy_shift_eV": 0.71, "initial_state_part_eV": 0.72, "screening_part_eV": -0.01, "binding_energy_from_the_fermi_level_by_site_eV": {"Ni1": 853.5, "Ni2": 853.45, "Ni3": 853.58}, "binding_energy_shift_by_site_eV": {"Ni1": 0.7, "Ni2": 0.65, "Ni3": 0.78}, "initial_state_part_by_site_eV": {"Ni1": 0.68, "Ni2": 0.7, "Ni3": 0.78}, "screening_part_by_site_eV": {"Ni1": 0.02, "Ni2": -0.04, "Ni3": 0.0}, "counted_from": "the Fermi level", "reference_counted_from": "the Fermi level"}, "ground_state": {"method": "r²SCAN", "program": "our DFT code", "energy_above_hull_meV_per_atom": 6, "magnetic_order": "none"}, "run_times": {"this_property": ["VASP, r²SCAN ground state with its core levels, 2 runs: 33 s (2 atoms, 8,788 k-points) and 10 min (16 atoms, 420 k-points) on 16 vCPUs.", "VASP, r²SCAN ΔSCF core-level binding energy from a ground state and a core-hole run, 4 runs: from 3.7 min (32 atoms, 4×4×4 k-mesh) to 21 min (64 atoms, 30 k-points) on 16 vCPUs, summing to 57 min.", "Together these used 18 vCPU-hours.", "Its runs, timed or not, include those on its reference."]}}